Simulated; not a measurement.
{"formula": "Li3Mn2Cl8", "space_group": "C2/m", "property": "plasma frequency and Fermi velocity", "method": {"name": "r²SCAN+U (U = 1.7 eV on Mn)", "program": "The DFT code and BoltzTraP2 26.3.1", "known_error": "In our tests on 28 metals, its plasma frequencies missed the measured ones by 13% in the median and were mostly too high, most of all in the magnets Fe and FeSn, at 1.7 and 2.6 times the measured."}, "notes": ["BoltzTraP2 interpolated the bands from 627 irreducible k-points. The sums over the Fermi surface are at 300 K, without spin–orbit coupling. The plasma frequency is Drude's, unscreened. All electrons are taken to have one mean free path λ, which isn't calculated. Correlations that make electrons heavier are left out.", "These figures depend on the U, and this method can leave a real Mott insulator metallic.", "These are the figures of the magnetic order that is given, and can change much with that order.", "The remaining notes are on the crystal's structure and ground state.", "r²SCAN+U can choose the wrong magnetic order, or give one to a crystal that really has none."], "caution": "The crystal's structure or ground state is in some doubt; see the notes after the results.", "structure": {"cell": {"a": 12.306, "b": 7.345, "c": 6.242, "beta": 106.62}, "sites": [["Li", "2a", 0, 0, 0], ["Li", "4h", 0, 0.2567, 0.5], ["Mn", "4i", 0.2521, 0, 0.5078], ["Cl", "4i", 0.1228, 0, 0.7295], ["Cl", "4i", 0.3748, 0, 0.2824], ["Cl", "8j", 0.1312, 0.2424, 0.2606]], "relaxed_in": "r²SCAN+U (U = 1.7 eV on Mn)", "starting_structure": "a calculated one from the Alexandria database"}, "values": {"plasma_frequency_eV": 1.02, "rms_fermi_velocity_1e5_m_per_s": 1.32, "resistivity_times_mean_free_path_1e-16_ohm_m2": 68.0, "lowest_plasma_frequency_eV": 0.72, "highest_plasma_frequency_eV": 1.29, "resistivity_times_mean_free_path_along_best_axis_1e-16_ohm_m2": 44.8, "resistivity_times_mean_free_path_along_worst_axis_1e-16_ohm_m2": 134, "spin_polarisation_of_current_percent": 100}, "ground_state": {"method": "r²SCAN+U", "program": "dft", "energy_above_hull_meV_per_atom": 43, "magnetic_order": "ferromagnetic"}, "notes_on_the_results": {"notes": ["The plasma frequency is 1.29 eV at 3° from a, 0.96 along b and 0.72 at 3° from the normal to the ab plane, with a root mean square of 1.02.", "The resistivity times λ is 44.8 × 10⁻¹⁶ Ω m² at 2° from a, 69.8 along b and 134 at 2° from the normal to the ab plane, with a harmonic mean of 68.0.", "The mean plasma frequency is 1.02 eV for the majority spin and 0.00 eV for the minority spin, which add in squares. In these sums the two spins have 0.47 and 0.00 states per eV and atom. With one relaxation time, the current's spin polarisation is 100%, in favour of the majority spin.", "The remaining notes are on the crystal's structure and ground state.", "The crystal comes out as a metal with its U, which suits insulators: a U favours moments, and an order of charges or orbitals that would open a gap can be missed."]}, "run_times": {"this_property": ["r²SCAN+U single point with band energies, 6 runs (13 atoms, 384 k-points, spin-polarised): from 41 s to 85 s (both of those: bands at 320 k-points) on 16 vCPUs (Intel Xeon), summing to 6.5 min.", "BoltzTraP2, band interpolation and Boltzmann transport, 3 runs (13 atoms, 2 bands): from 2 s (84 irreducible k-points) to 2 s (627 irreducible k-points) on 4 vCPUs (AMD EPYC), summing to 6 s.", "Together these used 1.7 vCPU-hours."]}}